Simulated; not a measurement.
{"formula": "CaNiSb", "space_group": "Pnma", "property": "optical response and colour of a metal", "method": {"name": "r²SCAN", "program": "dft", "known_error": "In our tests on 21 metals, its reflectance near 633 nm missed the measured one by 4 percentage points in the median, but by 19 to 28 in copper, TiN and AuAl₂, and in an earlier test by 38 in VN."}, "notes": ["The spectrum is that of independent particles, without local fields or spin–orbit coupling. The free electrons' damping isn't calculated, but taken as 0.1 eV. The transitions between bands are smeared by 0.1 eV, and their lifetimes, which would smooth peaks and dips, are left out.", "A reflectance is a flat surface's at normal incidence, and the colour is that of its mirror reflection in daylight. They and ε are means over polarisations. The film is free-standing and has that mean ε, and the sunlight is AM1.5G. The sphere is far smaller than the wavelength, and a value for a range is a mean over photon energy. The dip is the lowest clear local minimum from 390 to 750 nm, and its place is only rough.", "The lowest plasmon is taken as the first energy at which ε₁ rises through zero with an ε₂ under 2, or under 5 if that zero is sharp. The strongest peak of energy loss can lie far higher. Over 8 eV ε₁ often grazes zero, so the plasmon can be many eV wide, and another zero could have counted. Its energy hasn't been tested against measurement."], "structure": {"cell": {"a": 7.335, "b": 4.458, "c": 7.558}, "sites": [["Ca", "4c", 0.0112, 0.25, 0.1987], ["Ni", "4c", 0.3247, 0.25, 0.9195], ["Sb", "4c", 0.1942, 0.25, 0.5936]], "relaxed_in": "r²SCAN", "starting_structure": "a calculated one from the Open Quantum Materials Database"}, "values": {"unscreened_plasma_energy_of_free_electrons_eV": 3.38, "least_unscreened_plasma_energy_over_polarisations_eV": 2.68, "polarisation_of_plasmon_and_onset": "along b", "lowest_plasmon_eV": 14.89, "interband_onset_eV": null, "reflectance_percent": {"450 nm": 37, "550 nm": 42, "633 nm": 33, "650 nm": 32}, "permittivity_at_633_nm": {"ε1": 9.1, "ε2": 8.4}, "dip_in_reflectance": {"wavelength_nm": 700, "reflectance_percent": 29}, "interband_ε2": {"0.5 eV": 35, "0.75 eV": 17, "1 eV": 9.5, "1.25 eV": 6.3, "1.5 eV": 6.6, "2 eV": 9.0, "3 eV": 8.9, "5 eV": 7.7}, "colour_CIELAB": {"L*": 70, "a*": -8, "b*": 3, "C*": 8}, "sunlight_absorbed_by_an_opaque_piece_percent": 56, "daylight_through_a_10_nm_film_percent": 34, "width_of_hyperbolic_range_eV": 0.0, "absorption_of_a_small_sphere_in_water_um2_per_um3": {"400 to 700 nm": 15, "700 to 1350 nm": 12}, "mean_interband_ε2_from_800_to_2500_nm": 13}, "ground_state": {"method": "r²SCAN", "program": "dft", "energy_above_hull_meV_per_atom": 15, "magnetic_order": "none"}, "notes_on_the_results": {"notes": ["The free electrons' plasma energy is 3.38 eV (2.7 along a, 4.3 along b and 3.0 along c). The plasmon is given for light polarised along b, where the crystal conducts best. That polarisation's ε₁ first rises through zero at 1.41 eV, but with an ε₂ of 4.7 that is too damped to count as a plasmon. With such a loss a zero counts only if its width is under a fifth of its energy, and this one's width is 0.48 eV. The lowest zero that is sharp, or has little loss, is the plasmon at 14.89 eV. By axis, the lowest plasmons are: 5.42 eV (a zero at 0.71 eV is too damped) along a, none under 8 eV (a zero at 1.41 eV is too damped) along b and none under 8 eV (a zero at 1.40 eV is too damped) along c.", "Up to 8 eV, the mean ε₂ of the transitions between bands has local peaks of 13 at 2.3 eV and 8.5 at 6.0 eV. For light polarised along b, the ε₂ of the transitions between bands is already over 1 at 0.3 eV, the lowest energy that is looked at, so no onset is given. A clear window, in which it stays under 1 just above the plasmon, is looked for only where the plasmon lies under 5 eV.", "At 633 nm, by axis, ε is 12 + 13i along a, 7.6 + 5.4i along b and 7.6 + 6.8i along c. Depending on the polarisation, it reflects 42% along a, 28% along b and 31% along c, a contrast of 14 points.", "Between 0.5 and 5 eV, a small sphere of it in water absorbs with its most prominent peak at 1.28 eV, where its cross-section for each volume is 19 μm² per μm³ and ε is −3.1 + 4.6i for the polarisation that absorbs most. By 5 eV that cross-section has risen further, to 61. The sphere's plasmon needs ε₁ near −3.5 and a small ε₂.", "From 0.72 eV to 1.40 eV, ε₁ is negative for one polarisation and positive for another, and that is the widest of several such stretches. But to count as hyperbolic it has to be larger in size than ε₂ in both, and no such range is 0.05 eV wide. Within that stretch it comes nearest at 1.28 eV, where ε is 5.4 + 8.7i along a, −3.1 + 4.6i along b and −3.0 + 6.8i along c."]}, "run_times": {"this_property": ["r²SCAN single point with independent-particle optics (12 atoms, 224 k-points, 112-point k-mesh for the optics, 199 bands, k·p interpolation between the k-points): 3.0 min on 4 vCPUs (AMD EPYC)."]}}